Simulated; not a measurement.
{"formula": "BaCoP", "space_group": "P4/nmm", "property": "one free layer's structure and bands, and the energy to peel it off the crystal", "method": {"name": "r²SCAN+rVV10", "program": "dft", "known_error": "Layers with moments or a Hubbard U are all but untested against measurement, and in our tests of r²SCAN+rVV10 on others its exfoliation energies lay within the wide scatter of measurements for three crystals and 35% under the one measurement for a fourth, and of gapless layers only graphene has been compared, whose work function it put 0.3 eV too low."}, "notes": ["The layer's values leave out spin–orbit coupling.", "The free layer keeps the order of spins that it has within the crystal, though the crystal as a whole is antiferromagnetic, and no other was tried.", "r²SCAN can give a metal moments that the real one lacks, so the layer's may be false, and so may the bands that it has with them.", "The layer was relaxed with about 14 Å of vacuum between its images, keeping its symmetry, and wasn't tested for distortions or unstable vibrations. Its cell is converged to about 0.3% by its stress, with any steps made between relaxations in fixed cells.", "The space group and the ground state are the bulk crystal's, as are the sizes of the errors in the later notes, though their warnings about the method hold for the layer too.", "The remaining notes are on the crystal's structure and ground state.", "r²SCAN puts the magnetic metals Cr, Fe and Co too low in energy beside many of their compounds, so one that has been made can seem unstable, most of all where that element is among its competing phases.", "r²SCAN+rVV10 can give a metal moments that are too large, or that the real one lacks, and can choose the wrong order."], "caution": "Some of these results are doubtful; see the notes after them.", "values": {"exfoliation_energy_meV_per_Å2": 43.2, "exfoliation_energy_meV_per_atom": 107, "layer_band_gap_eV": 0.0, "layer_states_at_fermi_level_per_eV_per_atom": 0.57, "layer_work_function_eV": 2.9, "layer_magnetic_order": "ferromagnetic", "layer_net_moment_μB_per_formula_unit": 0.18, "layer_thickness_between_outermost_nuclei_Å": 5.5, "layer_strain_when_freed_percent": -0.2, "layer_spacing_in_the_crystal_Å": 9.83, "shortest_contact_between_layers_Å": 5.06}, "structure": {"free_layer": {"layer_group_in_its_standard_setting": "p4/nmm", "cell": {"a": 3.852, "b": 3.852, "gamma": 90.0}, "columns": ["element", "x", "y", "height_Å", "moment_within_its_sphere_μB"], "atoms": [["Ba", 0.0, 0.0, -2.75, -0.05], ["Ba", 0.5, 0.5, 2.75, -0.05], ["Co", 0.0, 0.5, 0.0, 0.59], ["Co", 0.5, 0.0, 0.0, 0.59], ["P", 0.5, 0.5, -1.107, 0.0], ["P", 0.0, 0.0, 1.107, 0.0]], "relaxed_in": "r²SCAN+rVV10"}, "bulk_crystal": {"origin_choice": 2, "cell": {"a": 3.862, "c": 9.831}, "sites": [["Ba", "2c", 0.25, 0.25, 0.2836], ["Co", "2a", 0.75, 0.25, 0], ["P", "2c", 0.25, 0.25, 0.8891]], "relaxed_in": "r²SCAN+rVV10", "starting_structure": "a calculated one from the Alexandria database"}}, "ground_state": {"method": "r²SCAN+rVV10", "program": "dft", "energy_above_hull_meV_per_atom": 74, "magnetic_order": "antiferromagnetic", "kind_of_order_is_decided_in_this_method": false}, "notes_on_the_results": {"notes": ["Those differ slightly, which adds to the error of any difference between the runs, and can by itself fail a check.", "The shortest contact between the crystal's layers is Ba–Ba, which may be partly a chemical bond, unlike those in the van der Waals crystals of our tests.", "The remaining notes are on the crystal's structure and ground state.", "Another structure of this formula, one from OQMD in space group Cmce, lies 32 meV per atom below the crystal.", "The magnetic order is undecided, since the lowest states are too close to rank with confidence."]}, "run_times": {"this_property": ["r²SCAN+rVV10 single point, 2 runs (12 atoms, 784 k-points, spin-polarised): 24 s to 2.3 min each on 16 vCPUs (AMD EPYC).", "r²SCAN+rVV10 single point, 2 runs (6 atoms, spin-polarised, cell with vacuum): 67 s (225 k-points) and 73 s (196 k-points) on 4 vCPUs (AMD EPYC).", "r²SCAN+rVV10 relaxation in a fixed cell, 3 runs (6 atoms, 196 k-points, spin-polarised, cell with vacuum, 4 steps): 47 to 60 s each on 16 vCPUs (AMD EPYC), summing to 2.7 min.", "r²SCAN+rVV10 single point with band energies (6 atoms, 225 k-points, bands at 111 k-points, spin-polarised, cell with vacuum): 32 s on 16 vCPUs (AMD EPYC).", "Together these used 1.7 vCPU-hours."]}}